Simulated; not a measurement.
{"formula": "Sc2CoAs2", "space_group": "P6_3/mmc", "property": "Bader charges", "method": {"name": "r²SCAN, with Bader's analysis of the density", "program": "our DFT code", "known_error": "In our tests on over 100 crystals, our DFT code's and VASP's mean charges of an element differed by 0.01 e in the median, and by about 0.3 e at most, in perchlorates, where our DFT code's match a calculation with all the electrons."}, "notes": ["Sites are numbered by element in the order of the structure's list, and are given only where an element's atoms differ by 0.05 e or more.", "A Bader charge is not an oxidation state: in a salt it's usually smaller, and in an alloy it also counts how the atoms share the space.", "Our own script averages the atoms' charges, and gives any maximum of the density on a bond between two like atoms of a non-metal or metalloid to those atoms.", "Electrons between the atoms, as in an electride, count as an atom's unless the density has a maximum there.", "The remaining notes are on the crystal's structure and ground state.", "r²SCAN puts the magnetic metals Cr, Fe and Co too low in energy beside many of their compounds, so one that has been made can seem unstable, most of all where that element is among its competing phases.", "A non-collinear magnetic order, of which none was calculated, may be lower.", "r²SCAN can give a metal moments that are too large, or that the real one lacks, and can choose the wrong order."], "structure": {"cell": {"a": 4.061, "c": 12.265}, "sites": [["Sc", "4f", "1/3", "2/3", 0.6177], ["Co", "2b", 0, 0, 0.25], ["As", "2a", 0, 0, 0], ["As", "2c", "1/3", "2/3", 0.25]], "relaxed_in": "r²SCAN", "starting_structure": "a calculated one from the Alexandria database"}, "values": {"mean_charges_e": {"Sc": 1.61, "Co": -0.33, "As": -1.44}, "charges_of_unlike_sites_e": {"As1": -1.66, "As2": -1.23}, "mean_basin_volumes_Å3": {"Sc": 10.9, "Co": 14.1, "As": 25.8}}, "ground_state": {"method": "r²SCAN", "program": "our DFT code", "energy_above_hull_meV_per_atom": 145, "magnetic_order": "antiferromagnetic"}, "run_times": {"this_property": ["Our DFT code, r²SCAN single point with Bader charges (20 atoms, 270 k-points, spin-polarised): 1.7 min on 16 vCPUs (Intel Xeon)."]}}